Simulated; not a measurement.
{"material": "amorphous Ta₂O₅", "defect": "Sc in place of Ta", "method": "These results are calculated by density functional theory, in the hybrid HSE06 unless a key names another functional. The film is modelled by 6 periodic cells, with no surface, which were chosen from 8 for a low energy and a wide gap. First the learned potential PET-MAD-S 1.6 quenched them from the melt at about 70 K/ps, with springs to keep hot anions from pairing. r²SCAN then aged each by keeping whichever of over 100 local disturbances lowered it, and r²SCAN+rVV10 relaxed it to zero stress. Plain r²SCAN then relaxed its atoms once more. Each site is a random Ta atom of a cell. The film only relaxes about the defect, and isn't melted or annealed with it, so an impurity that was there during growth may be bonded otherwise. Our plane-wave PAW DFT code relaxed each charge at fixed volume and spin, first in r²SCAN (500 eV) from distorted starts and from the neighbouring charges' structures, and then in HSE06 (450 eV) from the best of those, at Γ. Spin–orbit coupling and zero-point motion are left out. Charged cells have Kumagai and Oba's correction, and vertical levels that of Gake et al., both in our own code, with the film's dielectric constants from perturbation theory in r²SCAN, at Γ in one to three of its cells.", "known_error": "In our tests, mostly on vacancies, H and main-group guests in oxides and nitrides, a site's thermodynamic level in HSE06 moved by 0.05 eV in VASP at the same structures (root mean square), by 0.2 in a cell four times as large, and by 0.2 with 60% more starts, which moved a mean of six sites by 0.1. Most hardly moved, and a few by 1 eV or more. Those starts moved HSE06's vertical levels by 0.4 eV, and formation energies in both HSE06 and r²SCAN by 0.2, apart from two sites in Si₃N₄. Where we compared them, HSE06's gaps of such cells lay from about 1.5 eV under measured ones (SiO₂ and AlN) to about 1 over (Nb₂O₅), so whether a level near an edge is in a real film's gap isn't settled.", "check_against_measurements": "In HSE06, eleven vertical levels in amorphous oxides were 0.9 eV from measured absorption, photoemission and detrapping energies (root mean square), which misses our bar of 0.6, though an absorption also has the attraction that these leave out. The error in a change was 1.2 eV, against 2.1 for predicting none. HSE06's thermodynamic levels in two silicate glasses failed against redox potentials in melts: under 80% of pairs were in order, and changes were worse than predicting none. A melt compensates each charge and these cells don't, and the errors follow the defect's charge, by about 1 eV for each unit.", "definitions": "A level is the Fermi level at which two relaxed charges are equal in energy, whatever barrier lies between them. A vertical level keeps the atoms of its first charge, and has no attraction between electron and hole. Each method's edges are its own highest filled and lowest empty levels of the same cell with nothing added. They can be tail states, and they and the film's own traps can lie on the miscoordinated atoms that a fast quench leaves. U is the level at which a charge gains an electron less that at which it loses one. It is given only at sites where every carrier is on or beside the defect, and the spin on the Sc changes in both steps with no bond between anions made or broken, so its mean needn't be the difference of the mean levels. A carrier counts as spread if under about half of it lies in a sphere of 15 atoms' volume. So small a cell can't hold a shallow, hydrogen-like state. A state with no unpaired electron is spin-restricted. Each method has its own state of each charge, which is the lowest that it found, except that one with a spread carrier has to be 0.7 eV lower to count, and one with a carrier trapped elsewhere 0.5 eV. Charges that weren't tried can be lower, as the film itself can trap further carriers. A bond is any contact within 0.45 Å of the covalent radii's sum that no third atom bridges at over 80°. Formation energies have the Fermi level at the method's own valence edge, and exchange atoms with hcp Sc and bcc Ta. They leave out what the glass itself gained, where undoing the defect shows a gain. If the Sc held all the change, its formal valence would be the charge plus 5. An atom's spin or share is that in its Voronoi cell.", "charges_tried": ["0", "−1", "−2"], "site": "5 of 6", "place_angstrom": [1.36, 0.01, 3.9], "bonds_of_the_Ta_that_was_there_in_r2scan": "O at 1.92, O at 1.92, O at 2.03, O at 2.04, O at 2.11, O at 2.11, O at 2.23 Å", "the_host_cells_atoms_by_number_of_bonds_in_r2scan": {"O": {"2": 46, "3": 28, "4": 1}, "Ta": {"5": 4, "6": 22, "7": 4}}, "structure_before_relaxing_made_from_the_r2scan_host": {"lattice_angstrom": [[11.188, -0.169, 0.145], [-0.169, 11.082, -0.002], [0.145, -0.003, 11.201]], "positions_angstrom": {"O1": [6.1, 0.51, 3.44], "O2": [3.11, 2.19, 7.35], "O3": [4.38, 4.87, 0.02], "O4": [6.13, 5.09, 5.58], "O5": [0.82, 10.47, 2.0], "O6": [4.6, 9.61, 4.82], "O7": [9.09, 10.78, 1.97], "O8": [0.57, 0.98, 8.39], "O9": [0.73, 4.13, 7.54], "O10": [9.71, 7.68, 3.4], "O11": [3.5, 2.63, 1.59], "O12": [9.59, 8.35, 9.29], "O13": [4.01, 9.97, 1.25], "O14": [8.76, 10.92, 9.41], "O15": [4.6, 9.09, 10.07], "O16": [3.33, 5.51, 2.93], "O17": [3.1, 0.1, 9.02], "O18": [5.71, 1.5, 1.23], "O19": [4.59, 2.23, 10.13], "O20": [6.05, 4.83, 8.09], "O21": [6.39, 0.8, 9.21], "O22": [9.71, 0.14, 6.88], "O23": [9.81, 6.3, 5.38], "O24": [10.11, 3.0, 6.06], "O25": [3.86, 6.84, 5.2], "O26": [0.37, 4.98, 4.87], "O27": [10.15, 3.55, 3.37], "O28": [6.95, 10.17, 12.5], "O29": [2.79, 3.98, 9.33], "O30": [-0.03, 6.55, 7.56], "O31": [8.14, 2.35, 8.05], "O32": [9.14, 8.61, 0.85], "O33": [0.93, 9.66, 8.52], "O34": [7.57, 3.11, 5.21], "O35": [7.09, 9.66, 7.77], "O36": [0.01, 6.6, 10.35], "O37": [0.49, 1.55, 3.14], "O38": [0.89, 6.17, 2.88], "O39": [8.79, 1.08, 3.94], "O40": [1.52, 7.44, 5.15], "O41": [5.89, 5.18, 2.36], "O42": [2.36, 9.25, 3.44], "O43": [8.45, 7.59, 7.0], "O44": [1.82, 1.86, 10.88], "O45": [2.09, 7.64, 9.39], "O46": [1.74, 10.23, 5.74], "O47": [2.69, 7.3, 1.06], "O48": [7.92, 6.28, 9.79], "O49": [4.79, 10.83, 7.16], "O50": [7.19, 0.45, 6.14], "O51": [6.9, 3.79, 10.48], "O52": [0.43, 8.21, 1.3], "O53": [1.65, 4.66, 0.56], "O54": [2.71, 4.32, 5.5], "O55": [5.72, 6.98, 11.16], "O56": [10.16, 5.57, 1.59], "O57": [7.99, 1.14, 0.3], "O58": [3.09, 0.8, 3.71], "O59": [7.5, 2.82, 2.52], "O60": [0.53, 1.07, 5.44], "O61": [8.24, 5.35, 3.58], "O62": [7.25, 9.03, 10.39], "O63": [5.06, 3.07, 3.88], "O64": [3.33, 8.65, 7.23], "O65": [7.87, 9.23, 5.02], "O66": [10.68, -0.37, -0.19], "O67": [5.18, 7.85, 2.11], "O68": [5.91, 7.12, 8.54], "O69": [3.61, 5.64, 7.52], "O70": [5.64, 2.48, 7.24], "O71": [10.62, 9.77, 4.23], "O72": [2.04, 9.85, 10.88], "O73": [10.64, 8.9, 6.71], "O74": [8.71, 4.79, 7.34], "O75": [5.92, 7.94, 6.22], "Ta76": [8.67, 10.23, 11.2], "Ta77": [4.54, 1.67, 2.87], "Ta78": [6.48, 2.0, 10.72], "Ta79": [6.83, 4.14, 3.71], "Ta80": [2.9, 3.38, -0.1], "Ta81": [3.0, 8.69, 5.35], "Ta82": [2.57, 3.99, 7.44], "Ta83": [1.21, 0.3, 10.06], "Ta84": [7.77, 7.99, 8.67], "Ta85": [10.18, 5.46, 3.55], "Ta86": [0.65, 6.26, 0.85], "Ta87": [8.11, 0.46, 7.83], "Ta88": [3.06, 9.19, 9.05], "Ta89": [5.53, 8.94, 0.55], "Ta90": [11.35, 10.69, 7.07], "Ta91": [5.21, 6.3, 6.72], "Ta92": [6.24, 5.57, 9.9], "Ta93": [4.51, 6.12, 1.58], "Ta94": [7.18, 3.6, 6.96], "Ta95": [10.26, 9.18, 2.29], "Ta96": [4.57, 1.22, 8.19], "Ta97": [10.3, 2.02, 4.45], "Ta98": [7.61, 0.88, 2.38], "Ta99": [10.47, 4.8, 6.7], "Ta100": [0.14, 7.77, 8.89], "Ta101": [9.44, 8.26, 5.37], "Ta102": [2.2, 5.79, 4.43], "Ta103": [6.16, 9.85, 5.91], "Ta104": [2.3, 9.15, 1.49], "Sc105": [1.36, 0.01, 3.9]}}, "gap_in_hse06_ev": 4.89, "gap_in_r2scan_ev": 3.77, "levels": [{"charges": "0/−1", "above_valence_edge_in_hse06_ev": 1.58, "below_conduction_edge_in_hse06_ev": 3.31, "above_valence_edge_in_r2scan_ev": 0.7, "notes_on_hse06": ["Here the spin changes on the atoms beside the Sc, and hardly on the Sc itself."]}, {"charges": "−1/−2", "above_valence_edge_in_hse06_ev": 1.23, "below_conduction_edge_in_hse06_ev": 3.66, "above_valence_edge_in_r2scan_ev": 0.51, "notes_on_hse06": ["Here the spin changes on the atoms beside the Sc, and hardly on the Sc itself."]}, {"charges": "0/−2", "above_valence_edge_in_hse06_ev": 1.41, "below_conduction_edge_in_hse06_ev": 3.48, "above_valence_edge_in_r2scan_ev": 0.61}], "vertical_levels": [{"from_charge": "−1", "to_charge": "−2", "above_valence_edge_in_hse06_ev": 3.12, "below_conduction_edge_in_hse06_ev": 1.77}], "states_in_hse06": [{"charge": "0", "unpaired_electrons": 0, "carriers": "on or beside the defect", "lowest_of_the_charges_tried_at_fermi_levels": "below 1.41 eV", "formation_energy_in_r2scan_ev": 2.7, "bonds_of_the_added_Sc": "O at 1.98, O at 2.04, O at 2.07, O at 2.09, O at 2.18, O at 2.21, O at 2.27 Å", "new_bonds_between_anions": ["O37–O60 at 1.47 Å"], "other_minima": [{"uncorrected_energy_over_this_in_hse06_ev": -0.46, "unpaired_electrons": 0, "carriers": "some trapped elsewhere in the film"}, {"uncorrected_energy_over_this_in_hse06_ev": 0.54, "unpaired_electrons": 2, "carriers": "some trapped elsewhere in the film"}], "unpaired_electrons_tried_in_either_method": [0, 2], "starts": {"HSE06": 4, "r²SCAN": 18}, "largest_force_ev_per_angstrom": 0.018, "relaxed_positions_of_atoms_that_moved_over_0.15_angstrom": {"O22": [9.79, 0.27, 6.78], "O24": [10.07, 3.05, 6.32], "O27": [10.01, 3.54, 3.51], "O34": [7.8, 3.11, 5.17], "O37": [0.4, 1.69, 3.71], "O39": [8.67, 0.95, 3.91], "O60": [0.44, 1.39, 5.15], "O71": [10.47, 9.72, 4.25], "Ta97": [9.86, 2.14, 4.7]}}, {"charge": "−1", "unpaired_electrons": 1, "carriers": "on or beside the defect", "formation_energy_in_r2scan_ev": 3.41, "correction_included_in_hse06_ev": 0.14, "bonds_of_the_added_Sc": "O at 1.98, O at 2.06, O at 2.12, O at 2.12, O at 2.13, O at 2.27, O at 2.30 Å", "atoms_with_most_spin": [{"atom": "O37", "spin": 0.83, "from_the_added_atom_angstrom": 2.1, "bonds": "Ta at 1.98, Sc at 2.13 Å"}, {"atom": "O60", "spin": 0.14, "from_the_added_atom_angstrom": 2.1, "bonds": "Ta at 1.99, Ta at 2.06, Sc at 2.12 Å"}], "unpaired_electrons_tried_in_either_method": [1], "starts": {"HSE06": 3, "r²SCAN": 10}, "largest_force_ev_per_angstrom": 0.011, "relaxed_positions_of_atoms_that_moved_over_0.15_angstrom": {"O37": [0.64, 1.84, 3.35], "O71": [10.47, 9.74, 4.22], "Ta97": [10.22, 2.06, 4.58]}}, {"charge": "−2", "unpaired_electrons": 0, "lowest_of_the_charges_tried_at_fermi_levels": "above 1.41 eV", "formation_energy_in_r2scan_ev": 3.92, "correction_included_in_hse06_ev": 0.39, "bonds_of_the_added_Sc": "O at 1.98, O at 2.01, O at 2.10, O at 2.10, O at 2.20, O at 2.35, O at 2.45 Å", "unpaired_electrons_tried_in_either_method": [0], "starts": {"HSE06": 2, "r²SCAN": 8}, "largest_force_ev_per_angstrom": 0.019, "relaxed_positions_of_atoms_that_moved_over_0.15_angstrom": {"O42": [2.47, 9.13, 3.4], "O71": [10.45, 9.76, 4.22]}}]}